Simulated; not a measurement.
{"formula": "RbLuBeF6", "space_group": "P2_1/m", "property": "effective masses", "method": {"name": "r²SCAN without spin–orbit coupling or phonons, as the bare bands' conductivity masses, averaged over each edge's carriers at 300 K", "program": "The DFT code and BoltzTraP2 26.3.1", "known_error": "We have no test on bands as narrow as its holes', whose masses depend strongly on the functional, and whose real carriers often hop as small polarons, while in our tests the electrons' masses of 12 semiconductors were 8% off HSE06's."}, "notes": ["A carrier's mass is the harmonic mean over directions.", "The distance to the next band is the least at one k-point, among the states within 0.1 eV of the edge.", "A density-of-states mass gives the effective density of states at 300 K, and can lie under the conductivity mass where a band isn't parabolic.", "Spin–orbit coupling on its heavy atoms can change the masses markedly.", "r²SCAN puts lutetium's filled 4f level too high, so it may form the valence top here or mix into it, where a real crystal's doesn't.", "Values are capped at 50 mₑ. A heavier mass is only rough, and the interpolation's noise can make it far too light.", "Coordinates of k are in the reciprocal axes of the conventional cell.", "The remaining notes are on the crystal's structure and ground state.", "r²SCAN puts Lu's filled 4f levels above fluorine's 2p band, so a fluoride's gap can be too narrow in r²SCAN. In our tests two Lu fluorides' gaps lay 1.2 to 1.3 eV under those with Y in place of Lu, against 0.2 to 0.3 in HSE06.", "The gap of a halide in r²SCAN is typically 25 to 35% too narrow, by our tests."], "caution": "Some of these results are doubtful; see the notes after them.", "values": {"electron_mass_mₑ": 0.57, "electron_masses_by_direction_mₑ": {"at 2° from [101]": 0.55, "along b": 0.56, "at 5° from [10−1]": 0.6}, "electron_density_of_states_mass_mₑ": 0.56, "effective_density_of_conduction_states_at_300_K_per_cm3": 1.1e+19, "conduction_bottom_at": "Γ", "distance_to_the_next_conduction_band_eV": 0.95, "hole_mass_mₑ": 32, "hole_masses_by_direction_mₑ": {"along b": 15, "along c": 38, "normal to the bc plane": "over 50"}, "hole_density_of_states_mass_mₑ": 19, "effective_density_of_valence_states_at_300_K_per_cm3": 2.1e+21, "valence_top_at": "zone-boundary point k = (0, 0, 0.5)", "distance_to_the_next_valence_band_eV": 0.0}, "structure": {"cell": {"a": 6.404, "b": 5.753, "c": 7.11, "beta": 113.95}, "sites": [["Rb", "2e", 0.083, 0.25, 0.216], ["Lu", "2e", 0.3927, 0.25, 0.8224], ["Be", "2e", 0.7683, 0.25, 0.5358], ["F", "2e", 0.573, 0.25, 0.6083], ["F", "2e", 0.9999, 0.25, 0.7288], ["F", "4f", 0.2428, 0.5329, 0.5974], ["F", "4f", 0.3237, 0.5012, 0.0291]], "relaxed_in": "r²SCAN", "starting_structure": "a calculated one from the Materials Project"}, "ground_state": {"method": "r²SCAN", "program": "dft", "energy_above_hull_meV_per_atom": 0, "magnetic_order": "none"}, "notes_on_the_results": {"notes": ["Holes, whose edge lies at the zone-boundary point k = (0, 0, 0.5): 15.3 mₑ along b, 37.7 along c and 470 normal to the bc plane, with a harmonic mean of 31.9. Their density-of-states mass, with all bands and valleys, is 19.1 mₑ. At the edge's own wavevector, the next band lies 0.10 eV lower. Among the states within 0.1 eV of the edge, that vertical distance falls to zero.", "HSE06 puts the valence top at zone-boundary point k = (0.5, 0, −0.5), so the holes' masses may differ from these."]}, "run_times": {"this_property": ["r²SCAN single point with band energies, 5 runs (18 atoms, 36 k-points): from 8 s (bands at 96 k-points) to 22 s (bands at 320 k-points) on 16 vCPUs, summing to 64 s.", "BoltzTraP2, band interpolation and Boltzmann transport (18 atoms, 15 bands, 243 irreducible k-points): 12 s on 4 vCPUs (AMD EPYC).", "Together these used 18 vCPU-minutes."]}}